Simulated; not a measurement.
{"series": "Core levels of the products of the adsorption of Hacac on H-ended (100) faces", "what_changes": "the semiconductor", "about": "These values are gathered from the members' own records, and the series may have further members that aren't given here. A pair of members is compared in the methods that have both. The methods disagree on it if two put it in opposite orders, each by more than any stated margin, and it's otherwise too close to tell if one is within that margin. Signs are counted likewise. A percentage is null where the mean size is within the margin. Agreement between methods doesn't show that they're right.", "quantities": [{"quantity": "O 1s binding energy from the clean face's vacuum level, in eV", "methods_and_checks": ["Plane-wave PAW DFT in VASP 6.6.1, as the difference of total energies with and without a core hole, corrected on a surface for the hole's periodic images. Each functional takes the same structure, which r²SCAN+rVV10 in our DFT code relaxed, mostly from a learned potential's proposal. Each element's binding energies are tied to one measured line, so the functionals' agreement on their size shows little, and it's their changes between members that test them. The runs have a frozen core, and on our test molecules r²SCAN's 2p shifts of Al, Si, P and S were on average 6 to 7% larger than all-electron PySCF's, by up to 0.6 eV, and some metals' were off by as large a share or more. A small shift whose initial- and final-state parts nearly cancel can be off by a larger one. A member with unlike atoms of an element gives the sort that its note names. Unless the quantity names an element, that atom can be of another element from one member to the next, as the one that binds comes first. Outside metals each face has its own zero, its vacuum level, so a change of binding energy between faces includes that of their potentials, and spectra wouldn't show it as it stands. Members can differ in their site and coverage, and their own records have the known errors."], "members": [{"member": "Si(100)-(2×1), with one H on each dimer atom", "note": "1s of O in C5H9O2, bonded to C, and to Si of the surface", "r²SCAN": 536.33, "HSE06": 536.28, "PBEsol": 536.41}, {"member": "Si₀.₅Ge₀.₅(100)-(2×1), with one H on each dimer atom", "note": "1s of O in C5H9O2, bonded to C, and to Si of the surface", "r²SCAN": 536.32, "HSE06": 536.27, "PBEsol": 536.41}], "agreement": {"margin": 0.1, "all methods": {"on_each_member's_sign": {"agree": 2, "disagree": 0}, "on_each_pair's_order": {"agree": 0, "disagree": 0, "too_close_to_tell": 1}}, "HSE06 against r²SCAN": {"on_each_member's_sign": {"agree": 2, "disagree": 0}, "on_each_pair's_order": {"agree": 0, "disagree": 0, "too_close_to_tell": 1}, "mean_difference": -0.05, "mean_absolute_difference_as_percent_of_the_mean_size": 0.0, "mean_absolute_difference_in_changes_between_members_as_percent_of_their_mean_size": null}, "PBEsol against r²SCAN": {"on_each_member's_sign": {"agree": 2, "disagree": 0}, "on_each_pair's_order": {"agree": 0, "disagree": 0, "too_close_to_tell": 1}, "mean_difference": 0.085, "mean_absolute_difference_as_percent_of_the_mean_size": 0.0, "mean_absolute_difference_in_changes_between_members_as_percent_of_their_mean_size": null}}}, {"quantity": "shift from free Hacac's O bonded to C, in eV", "methods_and_checks": ["Plane-wave PAW DFT in VASP 6.6.1, as the difference of total energies with and without a core hole, corrected on a surface for the hole's periodic images. Each functional takes the same structure, which r²SCAN+rVV10 in our DFT code relaxed, mostly from a learned potential's proposal. Each element's binding energies are tied to one measured line, so the functionals' agreement on their size shows little, and it's their changes between members that test them. The runs have a frozen core, and on our test molecules r²SCAN's 2p shifts of Al, Si, P and S were on average 6 to 7% larger than all-electron PySCF's, by up to 0.6 eV, and some metals' were off by as large a share or more. A small shift whose initial- and final-state parts nearly cancel can be off by a larger one. A member with unlike atoms of an element gives the sort that its note names. Unless the quantity names an element, that atom can be of another element from one member to the next, as the one that binds comes first. Outside metals each face has its own zero, its vacuum level, so a change of binding energy between faces includes that of their potentials, and spectra wouldn't show it as it stands. Members can differ in their site and coverage, and their own records have the known errors."], "members": [{"member": "Si(100)-(2×1), with one H on each dimer atom", "note": "1s of O in C5H9O2, bonded to C, and to Si of the surface; counted from free Hacac's O bonded to C", "HSE06": -0.91, "PBEsol": -0.91}, {"member": "Si₀.₅Ge₀.₅(100)-(2×1), with one H on each dimer atom", "note": "1s of O in C5H9O2, bonded to C, and to Si of the surface; counted from free Hacac's O bonded to C", "HSE06": -0.92, "PBEsol": -0.92}]}, {"quantity": "C 1s binding energy from the clean face's vacuum level, in eV", "methods_and_checks": ["Plane-wave PAW DFT in VASP 6.6.1, as the difference of total energies with and without a core hole, corrected on a surface for the hole's periodic images. Each functional takes the same structure, which r²SCAN+rVV10 in our DFT code relaxed, mostly from a learned potential's proposal. Each element's binding energies are tied to one measured line, so the functionals' agreement on their size shows little, and it's their changes between members that test them. The runs have a frozen core, and on our test molecules r²SCAN's 2p shifts of Al, Si, P and S were on average 6 to 7% larger than all-electron PySCF's, by up to 0.6 eV, and some metals' were off by as large a share or more. A small shift whose initial- and final-state parts nearly cancel can be off by a larger one. A member with unlike atoms of an element gives the sort that its note names. Unless the quantity names an element, that atom can be of another element from one member to the next, as the one that binds comes first. Outside metals each face has its own zero, its vacuum level, so a change of binding energy between faces includes that of their potentials, and spectra wouldn't show it as it stands. Members can differ in their site and coverage, and their own records have the known errors."], "members": [{"member": "Si(100)-(2×1), with one H on each dimer atom", "note": "1s of C in C5H9O2, bonded to H, O and 2 C", "r²SCAN": 290.96, "HSE06": 291.02, "PBEsol": 290.93}, {"member": "Si₀.₅Ge₀.₅(100)-(2×1), with one H on each dimer atom", "note": "1s of C in C5H9O2, bonded to H, O and 2 C", "r²SCAN": 290.95, "HSE06": 291.01, "PBEsol": 290.92}], "agreement": {"margin": 0.1, "all methods": {"on_each_member's_sign": {"agree": 2, "disagree": 0}, "on_each_pair's_order": {"agree": 0, "disagree": 0, "too_close_to_tell": 1}}, "HSE06 against r²SCAN": {"on_each_member's_sign": {"agree": 2, "disagree": 0}, "on_each_pair's_order": {"agree": 0, "disagree": 0, "too_close_to_tell": 1}, "mean_difference": 0.06, "mean_absolute_difference_as_percent_of_the_mean_size": 0.0, "mean_absolute_difference_in_changes_between_members_as_percent_of_their_mean_size": null}, "PBEsol against r²SCAN": {"on_each_member's_sign": {"agree": 2, "disagree": 0}, "on_each_pair's_order": {"agree": 0, "disagree": 0, "too_close_to_tell": 1}, "mean_difference": -0.03, "mean_absolute_difference_as_percent_of_the_mean_size": 0.0, "mean_absolute_difference_in_changes_between_members_as_percent_of_their_mean_size": null}}}, {"quantity": "shift from free Hacac's C bonded to O and 2 C, in eV", "methods_and_checks": ["Plane-wave PAW DFT in VASP 6.6.1, as the difference of total energies with and without a core hole, corrected on a surface for the hole's periodic images. Each functional takes the same structure, which r²SCAN+rVV10 in our DFT code relaxed, mostly from a learned potential's proposal. Each element's binding energies are tied to one measured line, so the functionals' agreement on their size shows little, and it's their changes between members that test them. The runs have a frozen core, and on our test molecules r²SCAN's 2p shifts of Al, Si, P and S were on average 6 to 7% larger than all-electron PySCF's, by up to 0.6 eV, and some metals' were off by as large a share or more. A small shift whose initial- and final-state parts nearly cancel can be off by a larger one. A member with unlike atoms of an element gives the sort that its note names. Unless the quantity names an element, that atom can be of another element from one member to the next, as the one that binds comes first. Outside metals each face has its own zero, its vacuum level, so a change of binding energy between faces includes that of their potentials, and spectra wouldn't show it as it stands. Members can differ in their site and coverage, and their own records have the known errors."], "members": [{"member": "Si(100)-(2×1), with one H on each dimer atom", "note": "1s of C in C5H9O2, bonded to H, O and 2 C; counted from free Hacac's C bonded to O and 2 C (the one at 292.87 eV in r²SCAN, 1.25, 1.43 and 1.50 Å from its heavy neighbours)", "r²SCAN": -1.91, "HSE06": -2.06, "PBEsol": -1.91}, {"member": "Si₀.₅Ge₀.₅(100)-(2×1), with one H on each dimer atom", "note": "1s of C in C5H9O2, bonded to H, O and 2 C; counted from free Hacac's C bonded to O and 2 C (the one at 292.87 eV in r²SCAN, 1.25, 1.43 and 1.50 Å from its heavy neighbours)", "r²SCAN": -1.91, "HSE06": -2.07, "PBEsol": -1.92}], "agreement": {"margin": 0.1, "all methods": {"on_each_member's_sign": {"agree": 2, "disagree": 0}, "on_each_pair's_order": {"agree": 0, "disagree": 0, "too_close_to_tell": 1}}, "HSE06 against r²SCAN": {"on_each_member's_sign": {"agree": 2, "disagree": 0}, "on_each_pair's_order": {"agree": 0, "disagree": 0, "too_close_to_tell": 1}, "mean_difference": -0.155, "mean_absolute_difference_as_percent_of_the_mean_size": 8.1, "mean_absolute_difference_in_changes_between_members_as_percent_of_their_mean_size": null}, "PBEsol against r²SCAN": {"on_each_member's_sign": {"agree": 2, "disagree": 0}, "on_each_pair's_order": {"agree": 0, "disagree": 0, "too_close_to_tell": 1}, "mean_difference": -0.005, "mean_absolute_difference_as_percent_of_the_mean_size": 0.3, "mean_absolute_difference_in_changes_between_members_as_percent_of_their_mean_size": null}}}, {"quantity": "shift from free Hacac's O bonded to H and C, in eV", "methods_and_checks": ["Plane-wave PAW DFT in VASP 6.6.1, as the difference of total energies with and without a core hole, corrected on a surface for the hole's periodic images. Each functional takes the same structure, which r²SCAN+rVV10 in our DFT code relaxed, mostly from a learned potential's proposal. Each element's binding energies are tied to one measured line, so the functionals' agreement on their size shows little, and it's their changes between members that test them. The runs have a frozen core, and on our test molecules r²SCAN's 2p shifts of Al, Si, P and S were on average 6 to 7% larger than all-electron PySCF's, by up to 0.6 eV, and some metals' were off by as large a share or more. A small shift whose initial- and final-state parts nearly cancel can be off by a larger one. A member with unlike atoms of an element gives the sort that its note names. Unless the quantity names an element, that atom can be of another element from one member to the next, as the one that binds comes first. Outside metals each face has its own zero, its vacuum level, so a change of binding energy between faces includes that of their potentials, and spectra wouldn't show it as it stands. Members can differ in their site and coverage, and their own records have the known errors."], "members": [{"member": "Si(100)-(2×1), with one H on each dimer atom", "note": "1s of O in C5H9O2, bonded to H and C; counted from free Hacac's O bonded to H and C", "r²SCAN": -1.33, "HSE06": -1.36, "PBEsol": -1.39}, {"member": "Si₀.₅Ge₀.₅(100)-(2×1), with one H on each dimer atom", "note": "1s of O in C5H9O2, bonded to H and C; counted from free Hacac's O bonded to H and C", "r²SCAN": -1.31, "HSE06": -1.34, "PBEsol": -1.37}], "agreement": {"margin": 0.1, "all methods": {"on_each_member's_sign": {"agree": 2, "disagree": 0}, "on_each_pair's_order": {"agree": 0, "disagree": 0, "too_close_to_tell": 1}}, "HSE06 against r²SCAN": {"on_each_member's_sign": {"agree": 2, "disagree": 0}, "on_each_pair's_order": {"agree": 0, "disagree": 0, "too_close_to_tell": 1}, "mean_difference": -0.03, "mean_absolute_difference_as_percent_of_the_mean_size": 2.3, "mean_absolute_difference_in_changes_between_members_as_percent_of_their_mean_size": null}, "PBEsol against r²SCAN": {"on_each_member's_sign": {"agree": 2, "disagree": 0}, "on_each_pair's_order": {"agree": 0, "disagree": 0, "too_close_to_tell": 1}, "mean_difference": -0.06, "mean_absolute_difference_as_percent_of_the_mean_size": 4.5, "mean_absolute_difference_in_changes_between_members_as_percent_of_their_mean_size": null}}}, {"quantity": "shift from free Hacac's C bonded to H and 2 C, in eV", "methods_and_checks": ["Plane-wave PAW DFT in VASP 6.6.1, as the difference of total energies with and without a core hole, corrected on a surface for the hole's periodic images. Each functional takes the same structure, which r²SCAN+rVV10 in our DFT code relaxed, mostly from a learned potential's proposal. Each element's binding energies are tied to one measured line, so the functionals' agreement on their size shows little, and it's their changes between members that test them. The runs have a frozen core, and on our test molecules r²SCAN's 2p shifts of Al, Si, P and S were on average 6 to 7% larger than all-electron PySCF's, by up to 0.6 eV, and some metals' were off by as large a share or more. A small shift whose initial- and final-state parts nearly cancel can be off by a larger one. A member with unlike atoms of an element gives the sort that its note names. Unless the quantity names an element, that atom can be of another element from one member to the next, as the one that binds comes first. Outside metals each face has its own zero, its vacuum level, so a change of binding energy between faces includes that of their potentials, and spectra wouldn't show it as it stands. Members can differ in their site and coverage, and their own records have the known errors."], "members": [{"member": "Si(100)-(2×1), with one H on each dimer atom", "note": "1s of C in C5H9O2, bonded to H and 2 C; counted from free Hacac's C bonded to H and 2 C", "r²SCAN": -1.81, "HSE06": -1.8, "PBEsol": -1.83}, {"member": "Si₀.₅Ge₀.₅(100)-(2×1), with one H on each dimer atom", "note": "1s of C in C5H9O2, bonded to H and 2 C; counted from free Hacac's C bonded to H and 2 C", "r²SCAN": -1.8, "HSE06": -1.79, "PBEsol": -1.83}], "agreement": {"margin": 0.1, "all methods": {"on_each_member's_sign": {"agree": 2, "disagree": 0}, "on_each_pair's_order": {"agree": 0, "disagree": 0, "too_close_to_tell": 1}}, "HSE06 against r²SCAN": {"on_each_member's_sign": {"agree": 2, "disagree": 0}, "on_each_pair's_order": {"agree": 0, "disagree": 0, "too_close_to_tell": 1}, "mean_difference": 0.01, "mean_absolute_difference_as_percent_of_the_mean_size": 0.6, "mean_absolute_difference_in_changes_between_members_as_percent_of_their_mean_size": null}, "PBEsol against r²SCAN": {"on_each_member's_sign": {"agree": 2, "disagree": 0}, "on_each_pair's_order": {"agree": 0, "disagree": 0, "too_close_to_tell": 1}, "mean_difference": -0.025, "mean_absolute_difference_as_percent_of_the_mean_size": 1.4, "mean_absolute_difference_in_changes_between_members_as_percent_of_their_mean_size": null}}}, {"quantity": "shift from free Hacac's C bonded to 3 H and C, in eV", "methods_and_checks": ["Plane-wave PAW DFT in VASP 6.6.1, as the difference of total energies with and without a core hole, corrected on a surface for the hole's periodic images. Each functional takes the same structure, which r²SCAN+rVV10 in our DFT code relaxed, mostly from a learned potential's proposal. Each element's binding energies are tied to one measured line, so the functionals' agreement on their size shows little, and it's their changes between members that test them. The runs have a frozen core, and on our test molecules r²SCAN's 2p shifts of Al, Si, P and S were on average 6 to 7% larger than all-electron PySCF's, by up to 0.6 eV, and some metals' were off by as large a share or more. A small shift whose initial- and final-state parts nearly cancel can be off by a larger one. A member with unlike atoms of an element gives the sort that its note names. Unless the quantity names an element, that atom can be of another element from one member to the next, as the one that binds comes first. Outside metals each face has its own zero, its vacuum level, so a change of binding energy between faces includes that of their potentials, and spectra wouldn't show it as it stands. Members can differ in their site and coverage, and their own records have the known errors."], "members": [{"member": "Si(100)-(2×1), with one H on each dimer atom", "note": "1s of C in C5H9O2, bonded to 3 H and C; counted from free Hacac's C bonded to 3 H and C (the one at 290.88 eV in r²SCAN, 1.50 Å from its heavy neighbour). Of its like atoms that share a line, only the one with the hole gives the shift. They differ in the gas, so a step to another member can include a change of atom.", "r²SCAN": -1.66, "HSE06": -1.72, "PBEsol": -1.67}, {"member": "Si₀.₅Ge₀.₅(100)-(2×1), with one H on each dimer atom", "note": "1s of C in C5H9O2, bonded to 3 H and C; counted from free Hacac's C bonded to 3 H and C (the one at 290.88 eV in r²SCAN, 1.50 Å from its heavy neighbour). Of its like atoms that share a line, only the one with the hole gives the shift. They differ in the gas, so a step to another member can include a change of atom.", "r²SCAN": -1.64, "HSE06": -1.71, "PBEsol": -1.66}], "agreement": {"margin": 0.1, "all methods": {"on_each_member's_sign": {"agree": 2, "disagree": 0}, "on_each_pair's_order": {"agree": 0, "disagree": 0, "too_close_to_tell": 1}}, "HSE06 against r²SCAN": {"on_each_member's_sign": {"agree": 2, "disagree": 0}, "on_each_pair's_order": {"agree": 0, "disagree": 0, "too_close_to_tell": 1}, "mean_difference": -0.065, "mean_absolute_difference_as_percent_of_the_mean_size": 3.9, "mean_absolute_difference_in_changes_between_members_as_percent_of_their_mean_size": null}, "PBEsol against r²SCAN": {"on_each_member's_sign": {"agree": 2, "disagree": 0}, "on_each_pair's_order": {"agree": 0, "disagree": 0, "too_close_to_tell": 1}, "mean_difference": -0.015, "mean_absolute_difference_as_percent_of_the_mean_size": 0.9, "mean_absolute_difference_in_changes_between_members_as_percent_of_their_mean_size": null}}}, {"quantity": "shift from the substrate's own line, of a surface atom that the species has changed, in eV", "methods_and_checks": ["Plane-wave PAW DFT in VASP 6.6.1, as the difference of total energies with and without a core hole, corrected on a surface for the hole's periodic images. Each functional takes the same structure, which r²SCAN+rVV10 in our DFT code relaxed, mostly from a learned potential's proposal. Each element's binding energies are tied to one measured line, so the functionals' agreement on their size shows little, and it's their changes between members that test them. The runs have a frozen core, and on our test molecules r²SCAN's 2p shifts of Al, Si, P and S were on average 6 to 7% larger than all-electron PySCF's, by up to 0.6 eV, and some metals' were off by as large a share or more. A small shift whose initial- and final-state parts nearly cancel can be off by a larger one. A member with unlike atoms of an element gives the sort that its note names. Unless the quantity names an element, that atom can be of another element from one member to the next, as the one that binds comes first. Outside metals each face has its own zero, its vacuum level, so a change of binding energy between faces includes that of their potentials, and spectra wouldn't show it as it stands. Members can differ in their site and coverage, and their own records have the known errors."], "members": [{"member": "Si(100)-(2×1), with one H on each dimer atom", "note": "2p3/2 of surface Si bonded to 3 Si, and to O of the species", "HSE06": 0.9, "PBEsol": 0.8}, {"member": "Si₀.₅Ge₀.₅(100)-(2×1), with one H on each dimer atom", "note": "2p3/2 of surface Si bonded to Si and 2 Ge, and to O of the species", "r²SCAN": 0.84, "HSE06": 0.85, "PBEsol": 0.75}]}]}